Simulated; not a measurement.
{"formula": "Rb3SbSe4", "space_group": "Pnma", "property": "band gap", "method": {"name": "HSE06, without phonons or spin–orbit coupling, but for the values that name the coupling", "program": "dft", "known_error": "In our tests on 150 semiconductors to which it gave 1 to 4 eV, HSE06 missed the measured gap by 0.3 eV on average, and was up to about 1 eV too narrow in ionic ones."}, "notes": ["The change that spin–orbit coupling makes to the gap is from HSE06 made self-consistent with it."], "values": {"band_gap_eV": 2.38, "gap_type": "direct", "valence_top_at": "Γ", "conduction_bottom_at": "Γ", "least_direct_gap_eV": 2.38, "band_gap_with_spin_orbit_eV": 2.37, "least_direct_gap_with_spin_orbit_eV": 2.37}, "structure": {"cell": {"a": 9.85, "b": 11.433, "c": 10.134}, "sites": [["Rb", "4c", 0.1382, 0.25, 0.0884], ["Rb", "8d", 0.0587, 0.5441, 0.3028], ["Sb", "4c", 0.2213, 0.25, 0.5221], ["Se", "4c", -0.0046, 0.25, 0.4099], ["Se", "4c", 0.1847, 0.25, 0.764], ["Se", "8d", 0.1521, 0.5698, 0.9639]], "relaxed_in": "r²SCAN+rVV10", "starting_structure": "a calculated one from the Materials Project"}, "ground_state": {"method": "r²SCAN+rVV10", "program": "dft", "energy_above_hull_meV_per_atom": 0, "band_gap_eV": 1.79, "band_gap_with_spin_orbit_eV": 1.78, "magnetic_order": "none"}, "run_times": {"this_property": ["HSE06 single point with band energies (32 atoms, 4 k-points, bands at 5 k-points): 39 s on 32 vCPUs (AMD EPYC).", "HSE06 single point (32 atoms, 4 k-points): 25 s on 32 vCPUs (AMD EPYC).", "HSE06+SOC single point (32 atoms, 4 k-points): 1.7 min on 32 vCPUs (AMD EPYC).", "Together these used 90 vCPU-minutes."]}}